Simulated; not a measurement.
{"formula": "CrSnF4", "space_group": "C2/c", "property": "band gap", "method": {"name": "HSE06, without phonons or spin–orbit coupling, but for the values that name the coupling", "program": "dft", "known_error": "In our tests on 44 magnetic insulators of 3d metals, HSE06 missed the measured gap, mostly an edge of absorption, by 0.7 eV on average, and was usually too wide."}, "notes": ["Whether the gap is direct is judged in the zone of the magnetic cell, which is twice as large as the crystal's primitive cell and folds its bands.", "Excitations within a partly filled d shell can absorb light far below this gap.", "That is with the moments along c, and is only an estimate, since a magnet's band edges may be other states in the two methods.", "The remaining notes are on the crystal's structure and ground state.", "r²SCAN+U can choose the wrong magnetic order, or give one to a crystal that really has none."], "structure": {"cell": {"a": 14.036, "b": 4.958, "c": 5.358, "beta": 111.41}, "sites": [["Cr", "4c", 0.25, 0.25, 0], ["Sn", "4e", 0, 0.2471, 0.25], ["F", "8f", 0.0855, 0.072, 0.9926], ["F", "8f", 0.1969, 0.4381, 0.6484]], "relaxed_in": "r²SCAN+U (U = 1 eV on Cr)", "starting_structure": "a calculated one from the Alexandria database"}, "values": {"band_gap_eV": 2.86, "gap_type": "direct", "least_direct_gap_eV": 2.86, "band_gap_with_spin_orbit_eV": 2.84, "sizes_of_the_largest_moments_within_atomic_spheres_μB": {"Cr": 3.13}}, "ground_state": {"method": "r²SCAN+U", "program": "dft", "energy_above_hull_meV_per_atom": 81, "band_gap_eV": 1.71, "band_gap_with_spin_orbit_eV": 1.69, "magnetic_order": "antiferromagnetic"}, "notes_on_the_results": {"notes": ["The gap with spin–orbit coupling is HSE06's, less the 0.02 eV that the coupling takes from the gap in r²SCAN+U on this structure.", "The remaining notes are on the crystal's structure and ground state.", "The crystal's relaxation began in space group P-1 with 12 atoms in the primitive cell, and ended within 0.03 Å of the higher symmetry of space group C2/c."]}, "run_times": {"this_property": ["HSE06 single point with band energies (24 atoms, 30 k-points, bands at 8 k-points, spin-polarised): 63 s on 16 vCPUs (AMD EPYC)."]}}